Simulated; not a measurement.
{"material": "amorphous Y₀.₈Mg₀.₂O₁.₄ on GaN", "family": "amorphous insulators on GaN and silicon carbide", "design": {"channel": "GaN", "host": "Y", "guest": "Mg", "share": 0.2, "nitrogen": 0}, "what": "one cell of amorphous Y₀.₈Mg₀.₂O₁.₄", "formula": "Mg9Y36O63", "method": "Quenched from the melt with the learned potential PET-MAD, which also gave the vibrations, and relaxed with its cell in r²SCAN (our DFT code). The gap with vibrations is from one snapshot, so its difference from the gap at rest is noisy. A gap is at Γ. It passes over one filled level for every 20 anions, and up to as many empty ones that are spread over fewer than ten atoms. The optical permittivity is from r²SCAN in VASP.", "check_against_measurements": {"summary": "Barriers for holes were compared with 18 photoemission values from three groups, mostly of simple oxides on GaN. A change of insulator within one group's values was 0.63 eV off, against 1.03 eV for predicting no change, but among the metal oxides alone it was hardly better than predicting no change. Barriers for electrons failed the same check (1.6 eV off, no better than no change), and oxynitrides, the interface's own dipole and the other properties are unchecked.", "properties": {"barrier for holes": {"bar": "missed, with an error in a change of 0.63 eV, where 0.5 was allowed and predicting no change gives 1.03", "least_change_taken_as_resolved": "0.65 eV"}}, "failed": {"barrier for electrons": "an error in a change of 1.63 eV, against a bar of 0.50 and 1.60 for predicting no change"}}, "known_limit": "Against 12 measured cases on GaN and SiC, ten of this method's conduction edges were within about 0.8 eV, as often high as low. MgO's was about 3 eV too low, and that of an oxide of Al and Ti 1.5 eV too high. So a change in the barrier for electrons between insulators was no better than predicting none.", "caveats": ["By our own rule, a cell is partly crystallised if its cations' strongest Bragg peak is over half a perfect crystal's. Glassy ones have 0.15 to 0.4 of it, and some lie between.", "The hybrid's gaps of these glasses can miss those of real films by about 2 eV either way. Silica's is 9.9 eV against a measured 8.9 (Afanas'ev and Stesmans, 2000), and MgO's barriers on GaN are 2.3 eV for holes and 0.1 for electrons, against a measured 1.2 and 2.8 (Supardan and colleagues, 2019)."], "quench_ps": 13.8, "partly_crystallised": false, "density_g_cm3": 4.802, "optical_permittivity_zz": 3.725, "gap_ev": {"r2scan": 4.127, "hse06": 5.104, "dielectric_dependent_pbe0": 6.001, "dielectric_dependent_pbe0_with_vibrations": 5.988}, "cations": {"Mg": {"anions_around": 4.556, "median_bond_angstrom": 2.001}, "Y": {"anions_around": 6.194, "median_bond_angstrom": 2.286}}, "largest_force_left_ev_angstrom": 0.023, "structure_from_learned_potential": {"lattice_angstrom": [[11.56, 0.0, 0.0], [0.0, 11.56, 0.0], [0.0, 0.0, 11.56]], "sites_fractional": [["O", 0.2777, 0.3499, 0.8733], ["O", 0.0779, 0.2218, 0.5129], ["Mg", 0.0467, 0.2652, 0.3482], ["O", 0.4393, 0.9253, 0.1259], ["O", 0.7053, 0.4178, 0.7242], ["Y", 0.3223, 0.5274, 0.98], ["O", 0.7376, 0.14, 0.6539], ["Y", 0.5958, 0.504, 0.8611], ["O", 0.2552, 0.055, 0.6295], ["Y", 0.7663, 0.2574, 0.9991], ["O", 0.004, 0.5304, 0.056], ["Y", 0.473, 0.8144, 0.4219], ["O", 0.8286, 0.1264, 0.4282], ["Y", 0.8662, 0.7475, 0.6343], ["O", 0.5001, 0.1473, 0.5945], ["Y", 0.9509, 0.9878, 0.3781], ["O", 0.3338, 0.0369, 0.8929], ["Y", 0.6301, 0.5247, 0.571], ["Y", 0.0342, 0.6951, 0.9297], ["O", 0.8914, 0.6419, 0.802], ["O", 0.0619, 0.7342, 0.6363], ["O", 0.8622, 0.1853, 0.1518], ["Y", 0.4763, 0.7334, 0.7167], ["Y", 0.0442, 0.5201, 0.2499], ["Y", 0.8193, 0.5496, 0.0818], ["Y", 0.4349, 0.2909, 0.4853], ["O", 0.8968, 0.8317, 0.4698], ["O", 0.6479, 0.6538, 0.7472], ["Y", 0.8833, 0.4618, 0.7437], ["O", 0.5168, 0.8895, 0.5992], ["Y", 0.7561, 0.2702, 0.2961], ["Y", 0.2975, 0.3599, 0.2277], ["Y", 0.0724, 0.387, 0.9384], ["Mg", 0.3401, 0.4338, 0.7116], ["Mg", 0.9953, 0.831, 0.1395], ["O", 0.0517, 0.3682, 0.7377], ["O", 0.157, 0.3939, 0.3501], ["O", 0.0193, 0.5648, 0.4395], ["O", 0.2247, 0.5343, 0.1581], ["Mg", 0.1944, 0.6554, 0.7149], ["O", 0.0933, 0.18, 0.8979], ["O", 0.808, 0.0896, 0.9184], ["Y", 0.2852, 0.8519, 0.9253], ["Mg", 0.0315, 0.1462, 0.1358], ["O", 0.571, 0.08, 0.8102], ["O", 0.5955, 0.3153, 0.9149], ["O", 0.4188, 0.4503, 0.3662], ["Mg", 0.8526, 0.496, 0.4232], ["Mg", 0.3523, 0.5746, 0.4675], ["O", 0.489, 0.6495, 0.5363], ["Y", 0.7918, 0.0055, 0.1064], ["O", 0.8988, 0.3952, 0.5643], ["O", 0.8732, 0.3927, 0.9257], ["Y", 0.9852, 0.0265, 0.8809], ["O", 0.2767, 0.3141, 0.6006], ["O", 0.292, 0.7116, 0.3846], ["O", 0.1482, 0.7949, 0.0539], ["O", 0.5876, 0.18, 0.367], ["Y", 0.1299, 0.9139, 0.6637], ["Y", 0.1019, 0.7329, 0.4442], ["O", 0.9854, 0.9947, 0.069], ["Y", 0.4239, 0.0094, 0.706], ["O", 0.2485, 0.5473, 0.6006], ["O", 0.0695, 0.7232, 0.2587], ["Y", 0.1092, 0.4232, 0.5371], ["O", 0.9184, 0.3697, 0.3129], ["Y", 0.5704, 0.5027, 0.2593], ["Y", 0.2268, 0.0757, 0.4324], ["O", 0.808, 0.8827, 0.7587], ["O", 0.4221, 0.5582, 0.8164], ["O", 0.6287, 0.1319, 0.1046], ["O", 0.8273, 0.592, 0.2602], ["O", 0.8633, 0.891, 0.2418], ["Y", 0.5362, 0.7648, 0.0875], ["O", 0.7738, 0.6332, 0.5112], ["Y", 0.1595, 0.208, 0.7049], ["Mg", 0.73, 0.0281, 0.7807], ["O", 0.2891, 0.803, 0.731], ["Y", 0.7672, 0.7566, 0.3471], ["O", 0.6549, 0.6209, 0.0007], ["Y", 0.5224, 0.0197, 0.9797], ["O", 0.6389, 0.9025, 0.3811], ["O", 0.688, 0.3826, 0.1435], ["O", 0.1446, 0.2828, 0.1029], ["O", 0.401, 0.2013, 0.1092], ["Y", 0.644, 0.0538, 0.4963], ["O", 0.4963, 0.395, 0.6393], ["O", 0.1651, 0.5738, 0.8669], ["Y", 0.7446, 0.7608, 0.8899], ["O", 0.3759, 0.971, 0.3774], ["O", 0.0919, 0.8728, 0.8466], ["O", 0.0803, 0.1085, 0.2953], ["O", 0.4834, 0.8474, 0.8733], ["Y", 0.5986, 0.2527, 0.7263], ["O", 0.1131, 0.9264, 0.468], ["O", 0.5674, 0.6938, 0.2654], ["Mg", 0.5354, 0.2999, 0.0749], ["O", 0.3666, 0.7015, 0.0368], ["O", 0.8799, 0.7414, 0.0293], ["Y", 0.2683, 0.1942, 0.9782], ["O", 0.3374, 0.2067, 0.3436], ["O", 0.6683, 0.8891, 0.0181], ["O", 0.4472, 0.4423, 0.1101], ["Y", 0.4642, 0.0831, 0.252], ["O", 0.6764, 0.4283, 0.4045], ["Y", 0.9021, 0.2056, 0.5864], ["Y", 0.2504, 0.7167, 0.193], ["O", 0.0108, 0.0734, 0.6918]]}, "structure_after_r2scan": {"lattice_angstrom": [[11.671, 0.063, 0.026], [0.063, 11.415, 0.126], [0.026, 0.126, 11.492]], "sites_fractional": [["O", 0.2772, 0.3118, 0.8276], ["O", 0.0788, 0.2195, 0.5059], ["Mg", 0.03, 0.2666, 0.3416], ["O", 0.4229, 0.9139, 0.1197], ["O", 0.7074, 0.4178, 0.7294], ["Y", 0.3127, 0.5245, 0.9931], ["O", 0.7487, 0.14, 0.6608], ["Y", 0.5924, 0.4982, 0.8753], ["O", 0.2642, 0.0506, 0.6129], ["Y", 0.7698, 0.256, 0.0051], ["O", 0.0103, 0.5311, 0.0601], ["Y", 0.4627, 0.8155, 0.4232], ["O", 0.8421, 0.1447, 0.4322], ["Y", 0.8658, 0.7649, 0.6352], ["O", 0.5154, 0.1404, 0.593], ["Y", 0.9418, 0.9903, 0.3801], ["O", 0.321, 0.0394, 0.8792], ["Y", 0.6365, 0.5234, 0.5743], ["Y", 0.032, 0.6942, 0.9306], ["O", 0.89, 0.6447, 0.7994], ["O", 0.0564, 0.7395, 0.6332], ["O", 0.8549, 0.1726, 0.1625], ["Y", 0.4726, 0.7256, 0.719], ["Y", 0.0685, 0.5309, 0.2439], ["Y", 0.824, 0.5403, 0.096], ["Y", 0.4521, 0.2833, 0.4772], ["O", 0.816, 0.8949, 0.4957], ["O", 0.643, 0.6515, 0.7593], ["Y", 0.8821, 0.4648, 0.7407], ["O", 0.5203, 0.8827, 0.5958], ["Y", 0.7575, 0.2743, 0.3043], ["Y", 0.3108, 0.368, 0.2312], ["Y", 0.0694, 0.3873, 0.9335], ["Mg", 0.3466, 0.4263, 0.7039], ["Mg", 0.9872, 0.819, 0.1476], ["O", 0.0412, 0.3471, 0.7351], ["O", 0.1546, 0.3835, 0.3379], ["O", 0.026, 0.5684, 0.4312], ["O", 0.2464, 0.5589, 0.1841], ["Mg", 0.1887, 0.6504, 0.714], ["O", 0.0748, 0.1797, 0.973], ["O", 0.8094, 0.0902, 0.9245], ["Y", 0.2821, 0.8503, 0.9195], ["Mg", 0.0142, 0.1236, 0.1278], ["O", 0.5719, 0.0758, 0.8126], ["O", 0.6007, 0.3071, 0.9178], ["O", 0.4301, 0.4489, 0.3629], ["Mg", 0.8554, 0.5076, 0.4149], ["Mg", 0.3625, 0.5674, 0.4671], ["O", 0.4927, 0.6451, 0.539], ["Y", 0.7791, 0.9953, 0.1095], ["O", 0.9021, 0.4013, 0.558], ["O", 0.872, 0.3974, 0.9298], ["Y", 0.9831, 0.0219, 0.8877], ["O", 0.2822, 0.3194, 0.5771], ["O", 0.3017, 0.7097, 0.3889], ["O", 0.1462, 0.7881, 0.0521], ["O", 0.5952, 0.1803, 0.3679], ["Y", 0.1344, 0.9179, 0.6643], ["Y", 0.1254, 0.7258, 0.4505], ["O", 0.9687, 0.9732, 0.0718], ["Y", 0.4309, 0.0057, 0.704], ["O", 0.2421, 0.552, 0.5908], ["O", 0.0814, 0.7376, 0.2678], ["Y", 0.1107, 0.4203, 0.5264], ["O", 0.917, 0.3888, 0.2909], ["Y", 0.5816, 0.5092, 0.2568], ["Y", 0.2206, 0.0795, 0.4187], ["O", 0.8207, 0.8862, 0.7778], ["O", 0.4185, 0.5451, 0.8207], ["O", 0.6266, 0.1223, 0.1054], ["O", 0.7874, 0.6044, 0.2657], ["O", 0.8551, 0.8812, 0.2542], ["Y", 0.5318, 0.7594, 0.0847], ["O", 0.7799, 0.6439, 0.5154], ["Y", 0.1838, 0.2094, 0.6934], ["Mg", 0.7312, 0.0272, 0.791], ["O", 0.2849, 0.7945, 0.7266], ["Y", 0.7386, 0.769, 0.3549], ["O", 0.6568, 0.6134, 0.0132], ["Y", 0.51, 0.0232, 0.9817], ["O", 0.6065, 0.9276, 0.353], ["O", 0.6901, 0.3779, 0.1458], ["O", 0.2123, 0.3622, 0.0607], ["O", 0.4082, 0.1809, 0.0968], ["Y", 0.6636, 0.0459, 0.4979], ["O", 0.5018, 0.3905, 0.6328], ["O", 0.1582, 0.564, 0.8638], ["Y", 0.7466, 0.7522, 0.8951], ["O", 0.3519, 0.9577, 0.3597], ["O", 0.0919, 0.8702, 0.8456], ["O", 0.0762, 0.1118, 0.2839], ["O", 0.4732, 0.8532, 0.8626], ["Y", 0.6045, 0.2499, 0.7274], ["O", 0.0952, 0.9246, 0.4702], ["O", 0.5549, 0.7024, 0.2711], ["Mg", 0.5383, 0.2899, 0.0782], ["O", 0.3654, 0.7007, 0.0295], ["O", 0.8787, 0.7313, 0.0352], ["Y", 0.2679, 0.1957, 0.9773], ["O", 0.3486, 0.2014, 0.3389], ["O", 0.6588, 0.8846, 0.0148], ["O", 0.4568, 0.4411, 0.1057], ["Y", 0.4743, 0.0683, 0.2578], ["O", 0.6789, 0.4302, 0.4088], ["Y", 0.9147, 0.2107, 0.6017], ["Y", 0.2635, 0.7472, 0.1949], ["O", 0.0312, 0.0816, 0.7087]]}, "run_times": ["r²SCAN and HSE06 on the channel's crystal in our DFT code (4 atoms): 11 s on 16 vCPUs (Intel Xeon).", "melt, quench and vibrations of the glass with PET-MAD, 6 runs (108 atoms): 1,664 to 1,764 s each on 4 vCPUs (AMD EPYC).", "r²SCAN relaxation of the glass in our DFT code, 6 runs (108 atoms): 193 to 602 s each on 16 vCPUs (AMD EPYC, Intel Xeon).", "levels of the glass in our DFT code, once with HSE06 and twice with dielectric-dependent PBE0, 6 runs (108 atoms): 225 to 496 s each on 16 vCPUs (AMD EPYC, Intel Xeon).", "melt and quench of the insulator on the channel with PET-MAD, 10 runs (285 atoms): 675 to 1,600 s each on 16 vCPUs (AMD EPYC, Intel Xeon).", "r²SCAN relaxation of the stack in our DFT code, 10 runs (375 atoms): 264 to 811 s each on 16 vCPUs (AMD EPYC, Intel Xeon)."]}